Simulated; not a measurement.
{"formula": "Ba2Sr2Bi2O", "space_group": "I4/mmm", "property": "surface energy and band edges", "of": {"face": "(0 0 1)", "termination": "Ba, with Bi at 0.59 Å beneath it as cut"}, "method": {"name": "r²SCAN+rVV10 on a slab, with HSE06 for the band edges that are marked so", "program": "our DFT code", "known_error": "In our tests on ten faces, ionisation energies were on average 0.4 eV off in HSE06 and 0.8 in r²SCAN, and up to 1.1 and 1.7 too low (MgO), and seven faces' affinities 0.3 and 0.4 eV off on average, and up to 0.9 and 1.2; the surface energy is untested."}, "notes": ["The band edges are the crystal's own, and leave out the face's states in the gap.", "The cut breaks 7.7 Ba–Bi (3.63 Å) bonds per nm², for the two new faces together.", "The slab is bare and stoichiometric. A learned potential (PET-OMat) chose its cut and starting positions, from which r²SCAN+rVV10 relaxed it, with its middle held. A reconstruction may have been missed.", "The remaining notes are on the crystal's structure and ground state.", "The ground state's two gaps alone don't show whether spin–orbit coupling has inverted the bands.", "Without spin–orbit coupling, the gap in r²SCAN+rVV10 of a compound of Pb, Bi or Po can be far wider than the real one, as it is in PbTe and Bi₂Te₃.", "With spin–orbit coupling a gap in r²SCAN+rVV10 is usually too narrow, unless the bands are inverted, so it needn't be nearer the real one than the gap without."], "caution": "Some of these results are doubtful; see the notes after them.", "values": {"surface_energy_J_per_m2": 0.4, "ionisation_energy_eV": 3.19, "electron_affinity_eV": 2.43, "ionisation_energy_hse06_eV": 3.27, "electron_affinity_hse06_eV": 2.3, "gap_at_face_eV": 0.53, "filled_surface_states_above_valence_top_eV": 0.24, "tensile_surface_stress_averaged_over_directions_N_per_m": 0.4, "outer_atoms_move_out_from_slab_middle_A": {"Ba": -0.07}}, "structure": {"cell": {"a": 5.103, "c": 18.11}, "sites": [["Ba", "4e", 0, 0, 0.1662], ["Sr", "4c", 0, 0.5, 0], ["Bi", "4e", 0, 0, 0.3664], ["O", "2a", 0, 0, 0]], "relaxed_in": "r²SCAN+rVV10", "starting_structure": "a calculated one, made by putting other elements into a structure from the Materials Project or the Crystallography Open Database and relaxing it with the learned potential PET-OMat", "slab": {"atoms": 21, "thickness_A": 27.2, "surface_cell": {"a": 5.1, "b": 5.1, "gamma": 90.0}}}, "ground_state": {"method": "r²SCAN+rVV10", "program": "our DFT code", "energy_above_hull_meV_per_atom": 0, "magnetic_order": "none"}, "repeats": [{"of": "a slab", "report": ["VASP repeated this slab, with its atoms where our DFT code left them. Its figures, with our DFT code's in brackets, are: surface energy 0.4 J/m² (0.4 J/m²); surface stress 0.4 N/m (0.4 N/m); ionisation energy 3.19 eV (3.19 eV); electron affinity 2.43 eV (2.43 eV); ionisation energy in HSE06 3.27 eV (3.27 eV); electron affinity in HSE06 2.28 eV (2.30 eV).", "Its runs were for 2 slabs together."]}], "notes_on_the_results": {"notes": ["The values leave out spin–orbit coupling, which takes the crystal's gap from 0.76 to 0.22 eV, and can move both band edges. If it inverts the bands, the real face may have states that cross the gap."]}, "run_times": {"this_property": ["The learned potential PET-OMat, first guess at the structure, which DFT may not use (7 atoms): 9 s on 4 vCPUs (AMD EPYC).", "The learned potential PET-OMat, screening and relaxations of candidate slabs, 3 runs (at most 128 atoms): from 41 s (1 face) to 2.8 min (13 faces) on 16 vCPUs (AMD EPYC), summing to 4.6 min.", "Our DFT code, r²SCAN+rVV10 relaxation in a fixed cell (14 atoms, 25 k-points, cell with vacuum, 5 steps): 60 s on 4 vCPUs (AMD EPYC 7R43).", "Our DFT code, r²SCAN+rVV10 single point, 2 runs: 11 s (14 atoms, 36 k-points, cell with vacuum) and 14 s (7 atoms, 144 k-points) on 4 vCPUs (AMD EPYC 9R45).", "Our DFT code, r²SCAN+rVV10 relaxation in a fixed cell, 7 runs (cell with vacuum): from 12 s (21 atoms, 25 k-points, 2 steps) to 6.7 min (105 atoms, 8 k-points, 7 steps) on 16 vCPUs (AMD EPYC), summing to 15 min.", "Our DFT code, r²SCAN+rVV10 single point, 9 runs: from 14 s (21 atoms, 36 k-points, cell with vacuum) to 3.6 min (105 atoms, 15 k-points, cell with vacuum) on 16 vCPUs (AMD EPYC), summing to 9.9 min.", "Our DFT code, r²SCAN+rVV10 single point (14 atoms, 16 k-points, cell with vacuum): 14 s on 4 vCPUs (AMD EPYC).", "Our DFT code, r²SCAN+rVV10 single point with band energies, 2 runs (cell with vacuum): 20 s (21 atoms, 36 k-points, bands at 17 k-points) and 7.4 min (105 atoms, 15 k-points, bands at 9 k-points) on 16 vCPUs (AMD EPYC).", "Our DFT code, r²SCAN+rVV10 single point with band energies, 2 runs (7 atoms, bands at 1 k-point): 8 s (64 k-points) and 8 s (72 k-points) on 4 vCPUs (AMD EPYC).", "Our DFT code, HSE06 single point (7 atoms, 64 k-points): 8 s on 16 vCPUs (Intel Xeon).", "Our DFT code, HSE06 single point, 3 runs (cell with vacuum): from 24 s (14 atoms, 16 k-points) to 7.8 min (70 atoms, 4 k-points) on 16 vCPUs (AMD EPYC), summing to 11 min.", "Together these used 13 vCPU-hours.", "These runs were for 3 cuts of its faces together."]}}